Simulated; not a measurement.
{"property": "adsorption energy", "adsorbate": "HfCp(NMe2)3", "adsorbate_name": "(cyclopentadienyl)tris(dimethylamido)hafnium", "adsorbate_formula": "C11H23HfN3", "surface": "bare TiN(100)", "series": ["Adsorption of compounds of Hf on bare TiN(100), changing the ligands", "Adsorption of HfCp(NMe2)3 on the bare (100) faces of cubic nitrides and carbides, changing the compound", "Adsorption of HfCp(NMe2)3 on the metals, nitrides and oxides that meet in selective deposition, changing the surface"], "definition": "The energy of the slab with one adsorbate, less those of the relaxed clean slab and the free adsorbate, so that a negative one means binding. It has no zero-point, thermal or spin–orbit term.", "method": "Plane-wave PAW DFT, with a dipole correction and Gaussian smearing of 0.2 eV, extrapolated to none. r²SCAN+rVV10 relaxed the slabs at a cutoff of 570 eV with a shifted 2×2 mesh, and their energies are single points with a Γ-centred 3×3 mesh. rev-vdW-DF2 and vdW-DF2 each relaxed the lowest structure and its references again, with no search of its own (so a looser form may be lower in it) and with the slab scaled to its own lattice, at 510 eV (570 for vdW-DF2). The free adsorbate is in a box, at Γ with 0.01 eV of smearing, relaxed from a conformer that the learned potential OrbMol chose. The DFT code's cutoffs are the middle of a smooth edge, and its single points have its search for lower electronic states. The slab's runs have no spin.", "slab": "The slab was cut from the bulk crystal, with 4 atomic layers. The lowest 2 are held at the bulk's places. Its cell has 52 Ti and 52 N, and one adsorbate on one side, which is 0.86 per nm².", "search": "The learned potential PET-MAD with D3 and another learned potential proposed poses from 240 starts and 48 further moves. DFT took a few steps in 14 trials, and went on to relax 3. The search was for the whole molecule, and didn't look for its reactions, whose products may lie much lower. A further search with PET-MAD, from 80 more starts, let the molecule's ligands slip on its metal, and DFT's trials include its best whole poses. Starts were put in contact, so a barrier may lie between the gas and a structure here.", "known_errors": "Against 5 measured energies of small molecules on RuO₂, IrO₂ and TiN, r²SCAN+rVV10 failed our check. It missed them by 0.47 eV on average (41% of their mean), mostly binding too strongly. The other methods' errors in the energies were 31% in rev-vdW-DF2, 17% in vdW-DF2 and 36% in RPBE. None of those adsorbates had Hf. Against the RPA on its own structures, on Cu, Ru, Mo and TiN, r²SCAN+rVV10 bound molecules more strongly by 0.42 eV on average (44%, in 38 cases), and atoms and radicals by 0.45 eV (12%, in 17). rev-vdW-DF2 did so by 21% and 13%. In 70 random cases, two searches that were at least as thorough as this one differed by over 0.05 eV in five (by up to 1.2 eV, or about 50%), and in a sixth only one of them found a minimum with the molecule whole. So a lower structure is missed in a few per cent or more. In 25 cases, 1.3 to 2 times the area moved the energy by 0.02 eV on average (1%), and 0.19 at most. On ten metallic faces two more held layers moved CO's and O's energies by 0.06 eV on average (2%), and by 0.13 at most. ", "adsorption_energy_eV": {"r²SCAN+rVV10": -2.12, "rev-vdW-DF2": -1.65, "vdW-DF2": -1.11}, "agreement": "The 3 functionals agree on the sign. They span 1.01 eV, or 48% of r²SCAN+rVV10's value.", "log10_of_the_desorption_rate_per_s": {"about": "Only an estimate, which takes the binding energy for the barrier. Its prefactor of 1e16 per second is assumed, and could be off by two or three powers of ten. Each 0.1 eV of error in the energy is about another, and r²SCAN+rVV10 mostly binds too strongly, so the true rate is probably higher, and may lie outside the range. A reaction may come first.", "150 °C": {"r²SCAN+rVV10": -9, "range_over_the_functionals": [-9, 3]}, "300 °C": {"r²SCAN+rVV10": -3, "range_over_the_functionals": [-3, 6]}}, "in_r²SCAN+rVV10": {"geometry": {"about": "A bond here is a distance within 0.4 Å of the sum of two covalent radii, or 0.3 Å with H.", "binding": "Its Hf is bonded to 1 N of the surface; 3 of its N are each bonded to 1 Ti of the surface.", "bonds_to_the_surface": {"adsorbate Hf (which had bonds to 5 C and 3 N) to surface N (which had bonds to 5 Ti)": {"ang": [2.31], "bond_index_ICOBI": [0.61]}, "adsorbate N (which had bonds to 2 C and 1 Hf) to surface Ti (which had 5 N among its neighbours)": {"ang": [2.27, 2.27, 2.29], "bond_index_ICOBI": [0.36, 0.36, 0.33]}}, "height_of_its_lowest_N_over_the_outermost_N_and_Ti_ang": 2.3, "its_most_changed_bonds_free_and_adsorbed_ang": {"Hf–N": [[2.036, 2.291], [2.047, 2.293], [2.042, 2.157]], "Hf–C": [[2.554, 2.691], [2.559, 2.696], [2.535, 2.663], [2.537, 2.653]], "C–N": [[1.447, 1.47], [1.447, 1.47], [1.445, 1.466], [1.445, 1.463]]}, "largest_move_in_the_slab_but_for_H_ang": {"N": 0.31}, "shortest_distance_to_its_periodic_images_ang": 2.91}, "parts_of_the_energy_eV": {"straining_the_slab": 0.76, "straining_the_adsorbate": 3.19, "between_its_periodic_images_without_the_slab": -0.05, "joining_the_two_in_those_shapes": -6.02}, "rVV10's_term_within_the_whole_eV": -1.33, "bader_charges_e": {"net_on_the_adsorbate's_atoms": -0.28, "at_its_closest_bonds_before_and_after": {"adsorbate Hf (which had bonds to 5 C and 3 N)": [2.35, 2.31], "surface N (which had bonds to 5 Ti)": [-1.78, -1.91], "adsorbate N (which had bonds to 2 C and 1 Hf)": [-1.26, -1.24], "surface Ti (which had 5 N among its neighbours)": [1.84, 1.89]}}, "dipole_of_the_free_adsorbate_debye": 0.21, "work_function_clean_and_covered_eV": [2.78, 2.44], "d_band_centre_of_the_clean_site_from_the_fermi_level_eV": {"Ti": 0.83}, "other_relaxed_structures": [{"binding": "2 of its N are each bonded to 1 Ti of the surface; its Hf is bonded to 1 N of the surface.", "closest_bonds": ["adsorbate N (which had bonds to 2 C and 1 Hf) to surface Ti (which had 5 N among its neighbours), 2.35 Å", "adsorbate N (which had bonds to 2 C and 1 Hf) to surface Ti (which had 5 N among its neighbours), 2.35 Å"], "energy_from_the_same_zero_eV": -1.74}], "structure": {"about": "In Å, from the slab's nearest atom, with z along the outward normal.", "cell_ang": [[10.77, 0.0, 0.0], [0.0, 10.77, 0.0], [0.0, 0.0, 30.0]], "adsorbate": ["Hf 1.99 0.87 2.57", "C 2.51 1.84 5.03", "C 1.12 1.56 5.02", "C 0.96 0.18 4.92", "C 2.23 -0.42 4.81", "C 3.18 0.62 4.93", "H 2.98 2.80 5.14", "H 0.32 2.28 5.13", "H 0.02 -0.34 4.96", "H 2.44 -1.48 4.76", "H 4.25 0.49 4.98", "C 0.31 3.53 2.65", "N 1.60 2.96 2.23", "C 2.59 3.96 2.63", "H 0.31 3.78 3.71", "H 0.15 4.49 2.12", "H -0.52 2.86 2.43", "H 3.60 3.65 2.40", "H 2.38 4.91 2.11", "H 2.53 4.19 3.70", "C -0.04 -1.61 2.68", "N -0.01 -0.21 2.26", "C -1.26 0.39 2.75", "H 0.88 -2.13 2.41", "H -0.19 -1.72 3.76", "H -0.87 -2.15 2.20", "H -1.27 0.56 3.84", "H -1.44 1.36 2.27", "H -2.10 -0.26 2.50", "C 4.78 -0.68 2.70", "N 4.25 0.62 2.27", "C 5.20 1.62 2.78", "H 5.76 -0.89 2.22", "H 4.95 -0.73 3.78", "H 4.11 -1.50 2.41", "H 5.15 1.77 3.86", "H 5.03 2.59 2.30", "H 6.22 1.32 2.53"], "nearest_atoms_of_the_slab": ["Ti 0.00 0.00 0.00", "Ti 4.19 0.83 0.01", "Ti 1.67 2.57 -0.03", "N 2.09 0.45 0.30", "N 1.26 4.61 -0.09", "Ti 3.35 5.02 -0.17", "Ti -0.83 4.17 -0.18", "Ti -1.64 -2.48 -0.18", "N 3.77 2.94 -0.02", "N 0.44 -2.07 -0.08", "N -2.06 -0.41 -0.04", "N 4.59 -1.24 -0.08", "N 6.25 1.25 -0.03", "Ti 6.66 -0.82 -0.18", "N -0.42 2.10 -0.02", "Ti -2.47 1.67 -0.18", "Ti 5.83 3.33 -0.17", "Ti 2.51 -1.68 -0.13", "N 2.92 7.07 0.01", "N -1.22 6.23 -0.01", "Ti 0.85 6.64 -0.19", "N 7.06 -2.89 -0.01", "Ti 5.00 -3.30 -0.18", "N 5.41 5.40 -0.01", "N -2.88 3.74 0.00"]}}, "as_the_other_functionals_relaxed_it": {"rev-vdW-DF2": {"lattice_longer_by_percent": 0.1, "bond_from_its_Hf_to_N_ang": 2.33}, "vdW-DF2": {"lattice_longer_by_percent": 2.5, "binding": "Its Hf is bonded to 1 N of the surface; 3 of its N are each bonded to 1 Ti of the surface. Within the adsorbate 3 Hf–C bonds opened.", "bond_from_its_Hf_to_N_ang": 2.29}}, "orbital_levels_from_the_vacuum_eV": {"about": "An empty level within 1.2 eV of the vacuum is left out.", "r²SCAN+rVV10": {"free_adsorbate": {"highest_filled": -4.55}}}, "runs_below": "They are those on the slab with its adsorbate, and any that ran out of memory. The references' had like inputs, and are left out with their warnings. The first steps were stopped after six on purpose, which the DFT code can call a failure.", "run_times": ["run in the DFT code that needed more memory: 83 s on 8 vCPUs (AMD EPYC).", "relaxations with a learned potential, and not DFT (142 atoms): 67 s on one shared H100.", "search for poses with the learned potential PET-MAD-S 1.6.0 and D3, 2 runs (142 atoms): 1,399 to 2,565 s each on 16 vCPUs (AMD EPYC, Intel Xeon).", "r²SCAN+rVV10 first steps from several poses in the DFT code, 4 runs (142 atoms): 504 to 2,086 s each on 8 vCPUs (AMD EPYC, Intel Xeon).", "r²SCAN+rVV10 relaxation, 4 runs (142 atoms): 432 to 1,125 s each on 8 vCPUs (AMD EPYC, Intel Xeon).", "r²SCAN+rVV10 single point, 2 runs (142 atoms): 245 to 511 s each on 16 vCPUs (AMD EPYC).", "rev-vdW-DF2 relaxation (142 atoms): 226 s on 8 vCPUs (AMD EPYC).", "rev-vdW-DF2 single point (142 atoms): 79 s on 16 vCPUs (AMD EPYC).", "vdW-DF2 relaxation (142 atoms): 1,125 s on 8 vCPUs (AMD EPYC).", "vdW-DF2 single point (142 atoms): 139 s on 16 vCPUs (AMD EPYC)."]}